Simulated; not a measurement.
{"formula": "RbSr2SbO5", "space_group": "Immm", "property": "Mössbauer parameters", "of": {"nucleus": "121Sb"}, "method": {"name": "r²SCAN", "program": "dft", "known_error": "In our tests its isomer shifts missed 16 measured ones by 0.5 mm/s on average, and its quadrupole couplings missed 83 measured ones of various elements, three of them Sb's, by 10% in the median."}, "notes": ["The parameters are for atoms at rest. Velocities are for the γ ray of 37.13 keV. The coupling is eQVzz, for the ground level's tabulated quadrupole moment Q of −543 mb (Stone, IAEA, INDC(NDS)-0833, 2021).", "The isomer shift is against InSb, from the density at the nucleus by a straight line that is fitted to the measured shifts of 16 sites. In our tests that line put InSb itself at +0.47 mm/s, and not at zero. How well it ranks similar crystals hasn't been tested.", "Spin–orbit coupling is left out, which can move the gradients at and beside Sb. In our tests it moved some heavy elements' by next to nothing, and Bi's in Bi₂Se₃ by over half.", "The remaining notes are on the crystal's structure and ground state.", "The gap in r²SCAN is typically 20 to 30% too narrow, by our tests."], "values": {"sites": {"Sb": {"isomer_shift_mm_per_s": 7.71, "quadrupole_coupling_mm_per_s": -7.25, "Vzz_1e21_V_per_m2": 16.5, "asymmetry": 0.36, "Vzz_axis": "along a (towards a neighbouring O)"}}}, "structure": {"cell": {"a": 4.056, "b": 6.274, "c": 11.362}, "sites": [["Rb", "2a", 0, 0, 0], ["Sr", "4j", 0.5, 0, 0.2752], ["Sb", "2c", 0.5, 0.5, 0], ["O", "2d", 0.5, 0, 0.5], ["O", "8l", 0, 0.214, 0.3703]], "relaxed_in": "r²SCAN", "starting_structure": "a guess, made by putting other elements into another crystal's structure, and relaxing or resizing it with learned potentials"}, "ground_state": {"method": "r²SCAN", "program": "dft", "energy_above_hull_meV_per_atom": 0, "magnetic_order": "none"}, "notes_on_the_results": {"notes": ["By Löwdin's projections, Sb's valence shell holds 0.96 s and 1.81 p electrons, of which the p orbital along the axis of Vzz holds 0.58 electrons, and the two across it 0.61 each on average. These counts move charge from anions to cations, so they compare only between sites with like neighbours, and to about 0.03 electron. In our tests an imbalance of under 0.2 electron followed the gradient poorly. In a few test crystals an s electron was worth about −19 mm/s of shift, and a p electron +1."]}, "run_times": {"this_property": ["r²SCAN single point with electric field gradients (9 atoms, 300 k-points): 6 s on 4 vCPUs (AMD EPYC).", "r²SCAN single point (9 atoms, 300 k-points): 9 s on 4 vCPUs (AMD EPYC).", "Together these used 60 vCPU-seconds."]}}